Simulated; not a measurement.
{"formula": "C2H10Ce2F10N2", "space_group": "C2/c", "property": "Seebeck coefficient against doping and temperature", "of": {"carriers": "holes"}, "method": {"name": "Boltzmann equation at a constant relaxation time, on HSE06's bands with spin–orbit coupling, as our own script fitted them to its levels and r²SCAN's", "program": "The DFT code and BoltzTraP2 26.3.1", "known_error": "In our only tests with gaps over 1 eV in r²SCAN, on three oxides and TiCoSb, whose gaps reach 2.2 eV, it fell short of all 14 measured coefficients, typically by a third."}, "notes": ["BoltzTraP2 interpolated the bands from 47 k-points that symmetry leaves distinct, and misses further points near the edges by about 3 meV.", "Each mass is that of one parabolic band with as many holes and the same conductivity or Seebeck coefficient.", "The values without an axis are for grains of all orientations side by side. In so low a symmetry the axes are the conductivity's principal ones, which are found anew at each doping and temperature.", "While one sign of carrier conducts, the coefficient depends on how the relaxation time changes with energy, and not on its length. The second set of values has scattering in proportion to the density of states, which in doped crystals missed measurements by more, nearly always falling short, and sometimes had the wrong sign.", "Doping only moves the Fermi level in the static crystal's bands, which is crude at 10²¹ per cm³. Phonon drag and polarons are left out, and whether the crystal can be so doped or so heated isn't calculated.", "The remaining notes are on the crystal's structure and ground state.", "The gap in r²SCAN+rVV10 is typically 20 to 30% too narrow, by our tests."], "caution": "Some of these results are doubtful; see the notes after them.", "structure": {"cell": {"a": 15.71, "b": 7.046, "c": 8.674, "beta": 90.84}, "sites": [["N", "8f", 0.0449, 0.2456, 0.4878], ["H", "8f", -0.001, 0.3086, 0.4173], ["H", "8f", 0.0437, 0.1109, 0.8726], ["H", "8f", 0.0626, 0.0159, 0.6363], ["H", "8f", 0.0632, 0.3439, 0.5695], ["H", "8f", 0.0978, 0.2152, 0.4234], ["Ce", "8f", 0.2202, 0.4076, 0.1707], ["C", "8f", 0.012, 0.0715, 0.5615], ["F", "8f", 0.0805, 0.4279, 0.1709], ["F", "8f", 0.1692, 0.1138, 0.2924], ["F", "8f", 0.1752, 0.1798, 0.9997], ["F", "8f", 0.1795, 0.2729, 0.7068], ["F", "8f", 0.1975, 0.4515, 0.4299]], "relaxed_in": "r²SCAN+rVV10", "starting_structure": "a measured one from the Crystallography Open Database"}, "values": {"net_doping_per_cm3": [1e+18, 1e+19, 1e+20, 1e+21], "seebeck_coefficient_microvolt_per_K": {"300 K": [738, 539, 342, 146], "600 K": [789, 591, 392, 192], "900 K": [826, 628, 430, 231]}, "seebeck_coefficient_with_scattering_by_density_of_states_microvolt_per_K": {"300 K": [679, 481, 286, 110], "600 K": [759, 560, 362, 166], "900 K": [800, 602, 403, 205]}, "seebeck_coefficient_by_axis_microvolt_per_K": {"best conducting": {"300 K": [735, 536, 338, 140], "600 K": [778, 579, 380, 179], "900 K": [809, 610, 412, 212]}, "second": {"300 K": [731, 532, 335, 142], "600 K": [790, 591, 393, 194], "900 K": [831, 633, 434, 237]}, "third": {"300 K": [760, 562, 365, 170], "600 K": [823, 625, 426, 229], "900 K": [864, 665, 467, 270]}}, "conductivity_over_relaxation_time_1e18_per_ohm_m_s": {"300 K": [0.0038, 0.037, 0.37, 3.2], "600 K": [0.0021, 0.021, 0.21, 1.9], "900 K": [0.0013, 0.013, 0.13, 1.2]}, "conductivity_over_relaxation_time_by_axis_1e18_per_ohm_m_s": {"best conducting": {"300 K": [0.0068, 0.068, 0.67, 5.8], "600 K": [0.0036, 0.036, 0.36, 3.1], "900 K": [0.0022, 0.022, 0.21, 1.9]}, "second": {"300 K": [0.0028, 0.028, 0.27, 2.3], "600 K": [0.0015, 0.015, 0.15, 1.3], "900 K": [0.00098, 0.0098, 0.097, 0.9]}, "third": {"300 K": [0.0017, 0.017, 0.17, 1.6], "600 K": [0.0012, 0.012, 0.12, 1.1], "900 K": [0.0009, 0.009, 0.09, 0.86]}}, "fermi_level_below_the_valence_band_top_eV": {"300 K": [-0.17, -0.11, -0.05, 0.02], "600 K": [-0.39, -0.27, -0.15, -0.03], "900 K": [-0.64, -0.46, -0.28, -0.09]}, "conductivity_mass_in_electron_masses": {"300 K": [7.5, 7.5, 7.6, 8.8], "600 K": [13, 13, 13, 15], "900 K": [21, 21, 21, 23]}, "seebeck_mass_in_electron_masses": {"300 K": [6.6, 6.6, 6.6, 5.8], "600 K": [4.9, 4.9, 4.9, 4.5], "900 K": [4.4, 4.4, 4.4, 4.2]}, "highest_power_factor_over_relaxation_time_1e10_W_per_m_K2_s": {"300 K": 7.3, "600 K": 7.0, "900 K": 6.6}, "doping_at_that_power_factor_per_cm3": {"300 K": 6e+20, "600 K": 9e+20, "900 K": 1e+21}, "seebeck_coefficient_at_that_power_factor_microvolt_per_K": {"300 K": 185, "600 K": 199, "900 K": 231}, "gap_of_these_bands_eV": 4.11}, "ground_state": {"method": "r²SCAN+rVV10", "program": "dft", "energy_above_hull_meV_per_atom": 97, "magnetic_order": "none"}, "notes_on_the_results": {"notes": ["The holes are so heavy that they may hop rather than move in bands, which the calculation assumes.", "The bands are r²SCAN's, corrected by a fit to HSE06's own levels at 47 k-points. Near the edges the fit misses a point that is left out of it by about 14 meV, on average.", "The bands have a gap of 4.11 eV, against a gap of 2.51 eV in r²SCAN with spin–orbit coupling. HSE06 places f bands only roughly, so these results would be unreliable if the narrow f bands of Ce lay near a band edge, which this calculation doesn't tell.", "Within 0.3 eV of their top, the valence bands have maxima at Γ (one valley), at the zone-boundary point k = (0, 0, 0.5) (one valley, 0.01 eV lower), at Γ (one valley, 0.14 eV lower), at a point near k = (0, 0.4, 0) (2 valleys, 0.18 eV lower) and further off at other points. Here k is in the reciprocal axes of the conventional cell. Near the valence band's top the fit misses one of HSE06's own levels by 56 meV, so a valley there may be only the fit's, and the holes' masses and coefficients may be well off. Valleys with a barrier of under 15 meV between them count as one.", "The highest power factor is sought among the dopings of 10¹⁷ to 10²¹ per cm³ that give the coefficient the carriers' own sign, and leave the Fermi level within 0.5 eV of the gap. At 900 K it is still rising at one of those limits."]}, "run_times": {"this_property": ["r²SCAN single point, 2 runs (52 atoms): 9 s (24 k-points) and 18 s (100 k-points) on 16 vCPUs (AMD EPYC).", "r²SCAN single point with band energies, 2 runs (52 atoms, 24 k-points): 14 s (bands at 21 k-points) and 22 s (bands at 64 k-points) on 16 vCPUs (AMD EPYC).", "r²SCAN+SOC single point with band energies, 4 runs (52 atoms, 24 k-points): from 31 s to 42 s (both of those: bands at 24 k-points) on 16 vCPUs, summing to 2.5 min.", "Gaussian-process model of a hybrid's correction to the bands, 4 runs: 1 to 3 s each on 4 vCPUs (AMD EPYC), summing to 8 s.", "HSE06+SOC single point with band energies, 7 runs (52 atoms, 12 k-points, light settings): from 7.3 min to 14 min (both of those: bands at 6 k-points) on 32 vCPUs (AMD EPYC), summing to 66 min.", "BoltzTraP2, band interpolation and Boltzmann transport (52 atoms, 59 bands, 47 irreducible k-points): 6 s on 4 vCPUs (AMD EPYC).", "BoltzTraP2, band interpolation and search for valleys (52 atoms, 59 bands, 47 irreducible k-points): 2 s on 4 vCPUs (AMD EPYC).", "Together these used 36 vCPU-hours."]}}